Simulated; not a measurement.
{"formula": "Mg2RuIrSn4", "space_group": "Amm2", "property": "optical response and colour of a metal", "method": {"name": "r²SCAN", "program": "dft", "known_error": "In our tests on 21 metals, its reflectance near 633 nm missed the measured one by 4 percentage points in the median, but by 19 to 28 in copper, TiN and AuAl₂, and in an earlier test by 38 in VN."}, "notes": ["The spectrum is that of independent particles, without local fields or spin–orbit coupling. The free electrons' damping isn't calculated, but taken as 0.1 eV. The transitions between bands are smeared by 0.1 eV, and their lifetimes, which would smooth peaks and dips, are left out.", "A reflectance is a flat surface's at normal incidence, and the colour is that of its mirror reflection in daylight. They and ε are means over polarisations. The film is free-standing and has that mean ε, and the sunlight is AM1.5G. The sphere is far smaller than the wavelength, and a value for a range is a mean over photon energy.", "The lowest plasmon is taken as the first energy at which ε₁ rises through zero with an ε₂ under 2, or under 5 if that zero is sharp. The strongest peak of energy loss can lie far higher. Over 8 eV ε₁ often grazes zero, so the plasmon can be many eV wide, and another zero could have counted. Its energy hasn't been tested against measurement."], "structure": {"cell": {"a": 8.154, "b": 4.051, "c": 9.87}, "sites": [["Mg", "2a", 0, 0, 0], ["Mg", "2b", 0.5, 0, 0.1322], ["Ru", "2a", 0, 0, 0.2835], ["Ir", "2b", 0.5, 0, 0.8472], ["Sn", "4c", 0.202, 0, 0.7073], ["Sn", "4c", 0.2946, 0, 0.4202]], "relaxed_in": "r²SCAN", "starting_structure": "a calculated one from the Open Quantum Materials Database"}, "values": {"unscreened_plasma_energy_of_free_electrons_eV": 3.71, "least_unscreened_plasma_energy_over_polarisations_eV": 2.77, "polarisation_of_plasmon_and_onset": "along b", "lowest_plasmon_eV": 15.87, "interband_onset_eV": null, "reflectance_percent": {"450 nm": 46, "550 nm": 47, "633 nm": 49, "650 nm": 50}, "permittivity_at_633_nm": {"ε1": 7.6, "ε2": 20}, "interband_ε2": {"0.5 eV": 60, "0.75 eV": 33, "1 eV": 17, "1.25 eV": 13, "1.5 eV": 14, "2 eV": 19, "3 eV": 17, "5 eV": 11}, "colour_CIELAB": {"L*": 75, "a*": 0, "b*": 1, "C*": 1}, "sunlight_absorbed_by_an_opaque_piece_percent": 48, "daylight_through_a_10_nm_film_percent": 24, "width_of_hyperbolic_range_eV": 0.0, "absorption_of_a_small_sphere_in_water_um2_per_um3": {"400 to 700 nm": 12, "700 to 1350 nm": 6.1}, "mean_interband_ε2_from_800_to_2500_nm": 25}, "ground_state": {"method": "r²SCAN", "program": "dft", "energy_above_hull_meV_per_atom": 31, "magnetic_order": "none"}, "notes_on_the_results": {"notes": ["The free electrons' plasma energy is 3.71 eV (3.8 along a, 4.4 along b and 2.8 along c). The plasmon is given for light polarised along b, where the crystal conducts best. That polarisation's ε₁ first rises through zero at 1.14 eV, but with an ε₂ of 11 that is too damped to count as a plasmon. The lowest zero that is sharp, or has little loss, is the plasmon at 15.87 eV.", "Up to 8 eV, the mean ε₂ of the transitions between bands has a local peak of 20 at 1.9 eV. For light polarised along b, the ε₂ of the transitions between bands is already over 1 at 0.3 eV, the lowest energy that is looked at, so no onset is given. A clear window, in which it stays under 1 just above the plasmon, is looked for only where the plasmon lies under 5 eV.", "At 633 nm, depending on the polarisation, it reflects 44% along a, 51% along b and 53% along c, a contrast of 9 points.", "The absorption of a small sphere of it in water has no strong, clear peak between 0.5 and 5 eV, but rises to 48 μm² per μm³ by 5 eV. The sphere's plasmon needs ε₁ near −3.5 and a small ε₂.", "From 0.56 eV to 1.67 eV, ε₁ is negative for one polarisation and positive for another, and that is the widest of several such stretches. But to count as hyperbolic it has to be larger in size than ε₂ in both, and no such range is 0.05 eV wide. Within that stretch it comes nearest at 1.24 eV, where ε is −16 + 20i along a, 5.3 + 11i along b and 13 + 12i along c."]}, "run_times": {"this_property": ["r²SCAN single point with independent-particle optics (8 atoms, 432 k-points, 216-point k-mesh for the optics, 114 bands, k·p interpolation between the k-points): 2.4 min on 4 vCPUs (AMD EPYC)."]}}